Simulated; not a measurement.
{"what": "the Al 2p, Zr 3d and O 1s XPS lines at a defect", "defect": "a vacancy of O", "place": "1.1 Å into the amorphous Al₂O₃ from interface 2, amorphous ZrO₂ over amorphous Al₂O₃", "stack": "amorphous ZrO₂ on amorphous Al₂O₃", "series": ["XPS lines: the O vacancy in a stack of amorphous ZrO₂ on amorphous Al₂O₃, by its depth at interface 2, amorphous ZrO₂ over amorphous Al₂O₃"], "model": "The clean cell has 250 atoms and is 11.0 × 11.0 Å in the plane. It repeats 12 Å of amorphous ZrO₂ and 11 Å of amorphous Al₂O₃, with no vacuum. The periodic stack has 12 Å of amorphous ZrO₂ and 11 Å of amorphous Al₂O₃, with two abrupt interfaces and no hydrogen. Both glasses were melted and quenched together, with walls to keep their cations from mixing, on the learned potential NEP89, and then annealed on the learned potential PET-MAD, while a restraint kept the layers from polarising along the normal. This one was chosen from 8 that r²SCAN relaxed, by their energies, gaps, built-in fields and odd coordinations. It was made with Hf, of which Zr then replaced all. r²SCAN aged it by keeping whichever of 294 local disturbances lowered it, and relaxed its atoms and its period at a fixed area. The glass rearranged a little on that replacement, with atoms moving by up to 1.3 Å. It is one model of many possible local structures.", "method": "XPS binding energies by ΔSCF in VASP 6.6.1, with plane waves to 420 eV and PAW potentials, in the screened hybrid HSE06, the meta-GGA r²SCAN and the GGA PBEsol, each self-consistent. A binding energy is the total energy with one core electron taken from one atom, less the ground state's, with the atoms held. The valence electrons relax about the hole. The hole is spherical and has no spin, and the other core electrons are frozen, so there are no multiplets, spin–orbit splittings, satellites or widths. The structures were relaxed beforehand in our DFT code's HSE06. The runs have the one k-point (¼, ¼, ¼). The electron leaves the cell, and the hole's periodic images are removed by this study's own solution of Komsa and Pasquarello's model, with the layers' calculated optical permittivities. That leaves a lone hole at its nearest interface, with the thick layer on each side going on for ever, and with any layer of under 8.5 Å between them as it is. No layer has free carriers. The defect has the lowest form that a search found near its site, from starts that were built by rule or proposed by learned potentials. It's named as it was built, and its bonds show what it became. Only a few of the added and near atoms have a hole. Most near ones were picked for a bond to an added atom or for the largest change of their potential in our DFT code, so they aren't typical. Each charge has the spin that a search for lower electronic states found in our DFT code, and keeps it with the hole. Of the charges that stayed at the defect, those given are up to three that HSE06 has lowest as the Fermi level crosses the gap of amorphous ZrO₂, with the one at its top, and the neutral one of a bare O vacancy. None under −4 was tried, and those over +4 only for some impurities and added protons. The defect's own images are removed by that model too, with static permittivities, and its cell is lined up with the clean stack at the far atoms. The PAW files are Al_GW, O and Zr_sv. VASP's warning from BRMIX comes once, as a charged cell's run starts from neutral atoms' densities, and is harmless there. Where mixing didn't settle, a run went on by direct minimisation, and any error from FEXCP is that first try's.", "known_errors": "Against measurements, this study's HSE06 values (r²SCAN's at metals) were off on average by 0.32 eV (28.4%) in 55 shifts of atoms at interfaces or defects (with the right sign in 50 of the 51 of 0.3 eV or more), 0.33 eV (12.1%) in 16 shifts between layers (with the right sign in 16 of the 16 of 0.3 eV or more) and 0.42 eV (42% of a typical shift of 1 eV) in 38 lines counted from another element's or from a metal's Fermi level. Our marks are 25% with nine right signs in ten for each of the first two groups, and 0.5 eV for the third. By those, the first misses. Without GeO₂'s values, whose miss led us to change Ge's PAW file, the first group was 0.29 eV (26.6%) off, and the first misses. 49 more measured values have no calculated one. A measured peak's assignment to a bonding is itself often inferred, and some were measured on another shell, as Ga's and Ge's 3d. Of the shifts in the first two groups, O's 12 were 0.50 eV (32.1%) off. As a test of the frozen core, HSE06's shifts between gas molecules were set against all-electron ΔSCF in PySCF: Al 2p was, on average over 2 shifts, 0.15 eV (12%) off; Zr 3d was, in one shift, 0.09 eV (4%) too large; O 1s was, on average over 15 shifts, 0.02 eV (1%) off. In r²SCAN, a cell of twice the area moved six shifts in three clean stacks by up to 0.04 eV (4% of a shift of 1 eV), and a 4 × 4 mesh of k-points by up to 0.01. A shift between two layers includes this model's interface dipole. Its error can only be judged from the band offsets, which have the functional's own error too. Over this study's defects the size checks average 0.02, 0.03 and 0.07 eV at charges 0, ±1 and ±2 (about 9, 3 and 6% of the initial-state changes), though far-reaching forms have none. At ±3 and ±4, where few have one, the correction for the defect's images averages 0.4 eV (25%). No higher charge has one, so those are the least sure. ", "conventions": "A shift is positive where the binding energy is higher, and counts from a layer's mean line in the clean stack: Al 2p from that of the amorphous Al₂O₃ and Zr 3d and O 1s from that of the amorphous ZrO₂. A mean line is that of the layer's regular inner atoms, with their mean initial state and the mean screening of up to three of them. A shift's initial-state part is that of the core's Kohn–Sham level in the ground state, and its final-state part is the rest, which comes from how the hole is screened. Each binding energy is calculated as a difference from the same line in a gas, and put on an absolute scale by the measured Al 2p at 79.33 eV in Al(C₅H₇O₂)₃ (as given in Schaaf, Lawrence Berkeley Laboratory preprint LBL-4176, 1975, on an old scale that is probably about 0.2 eV low) and O 1s at 539.9 eV in H₂O (as given in Huang, J. Chem. Theory Comput., 20, 7990, 2024). A shift uses no measured value. The valence edge of amorphous ZrO₂ is its bulk's, at the layer's middle in the clean stack, in each functional's own bands, and a crystal's includes spin–orbit coupling. Its distance from this cell's last filled level is our DFT code's, with r²SCAN's for PBEsol. A measurement from the Fermi level is higher by that level's height over the edge. An IAO charge is an atom's charge in our DFT code's intrinsic atomic orbitals, in HSE06, without the hole. Atoms keep their numbers in the clean stack. A depth counts from the plane that divides two layers, which an interface's own atoms can lie on either side of. Interface 1 is amorphous ZrO₂ under amorphous Al₂O₃. Interface 2 is amorphous ZrO₂ over amorphous Al₂O₃. Added atoms follow the last. A change is an atom's binding energy with the defect, less its own in the clean stack. Places in Å count from the defect's centre, with z across the layers. A size check is what a cell of twice the area, relaxed again, would add to a line's initial-state part, going by the potential at that atom in our DFT code's HSE06. The values don't include it.", "mean_lines_of_the_clean_stack": [{"line": "Zr 3d", "layer": "amorphous ZrO₂", "inner_atoms": 21, "of_which_a_hole_counts_in_the_mean": 3, "shift_eV": "the zero", "Zr 3d binding energy from the valence edge of amorphous ZrO₂, less that of gaseous ZrF₄ from the vacuum, eV": {"HSE06": -11.94, "r²SCAN": -11.14, "PBEsol": -10.84}, "standard_deviation_of_their_initial_state_shifts_in_PBEsol_eV": 0.17, "slope_of_the_layer's_initial_state_shifts_along_z_in_PBEsol_eV_per_nm": -0.05, "part of the line that is screening by the other layers, in the continuum model, eV": 0.04}, {"line": "O 1s", "layer": "amorphous ZrO₂", "inner_atoms": 39, "of_which_a_hole_counts_in_the_mean": 3, "shift_eV": "the zero", "O 1s binding energy from the valence edge of amorphous ZrO₂, eV": {"HSE06": 527.23, "r²SCAN": 527.95, "PBEsol": 528.38}, "standard_deviation_of_their_initial_state_shifts_in_PBEsol_eV": 0.19, "slope_of_the_layer's_initial_state_shifts_along_z_in_PBEsol_eV_per_nm": -0.05, "part of the line that is screening by the other layers, in the continuum model, eV": 0.04}, {"line": "Al 2p", "layer": "amorphous Al₂O₃", "inner_atoms": 23, "of_which_a_hole_counts_in_the_mean": 3, "shift_eV": "the zero", "Al 2p binding energy from the valence edge of amorphous ZrO₂, eV": {"HSE06": 71.8, "r²SCAN": 72.52, "PBEsol": 72.81}, "standard_deviation_of_their_initial_state_shifts_in_PBEsol_eV": 0.24, "slope_of_the_layer's_initial_state_shifts_along_z_in_PBEsol_eV_per_nm": -0.32, "part of the line that is screening by the other layers, in the continuum model, eV": -0.06}, {"line": "O 1s", "layer": "amorphous Al₂O₃", "inner_atoms": 39, "of_which_a_hole_counts_in_the_mean": 3, "shift_eV": {"HSE06": 0.86, "r²SCAN": 0.94, "PBEsol": 0.85}, "O 1s binding energy from the valence edge of amorphous ZrO₂, eV": {"HSE06": 528.09, "r²SCAN": 528.88, "PBEsol": 529.23}, "standard_deviation_of_their_initial_state_shifts_in_PBEsol_eV": 0.44, "slope_of_the_layer's_initial_state_shifts_along_z_in_PBEsol_eV_per_nm": -0.32, "part of the line that is screening by the other layers, in the continuum model, eV": -0.08}], "the_same_atoms_in_the_clean_stack": [{"atom": "Al142", "place": "2.8 Å into the amorphous Al₂O₃ from interface 2", "bonds_angstrom": {"O177": 1.806, "O98": 1.815, "O239": 1.833, "O65": 1.841, "O233": 1.915}, "iao_charge": 1.31, "Al 2p shift, eV": {"HSE06": -0.02, "r²SCAN": -0.02, "PBEsol": -0.03}, "parts_of_PBEsol's_shift_eV": {"initial_state": 0.1, "final_state": -0.13}}, {"atom": "Zr30", "place": "0.8 Å into the amorphous ZrO₂ from interface 2", "bonds_angstrom": {"O62": 1.988, "O109": 1.997, "O187": 1.997, "O177": 2.059, "O102": 2.13}, "iao_charge": 1.67, "Zr 3d shift, eV": {"HSE06": -0.12, "r²SCAN": -0.13, "PBEsol": -0.11}, "parts_of_PBEsol's_shift_eV": {"initial_state": -0.33, "final_state": 0.22}}, {"atom": "O109", "place": "1.4 Å into the amorphous ZrO₂ from interface 2", "bonds_angstrom": {"Zr30": 1.997, "Zr18": 2.136, "Zr7": 2.292}, "bond_angles_degrees": [88, 102, 141], "iao_charge": -0.8, "O 1s shift, eV": {"HSE06": -0.33, "r²SCAN": -0.34, "PBEsol": -0.32}, "parts_of_PBEsol's_shift_eV": {"initial_state": -0.39, "final_state": 0.07}}], "with_the_defect": [{"charge": "+2", "net_spin_moment_mu_B": 0, "Fermi levels at which our DFT code's HSE06 has it lowest of the charges that stayed at the defect, in eV over the valence edge of amorphous ZrO₂ where that layer comes nearest, in a gap of 5.06 eV": [0.0, 3.95], "place": "1.1 Å into the amorphous Al₂O₃ from interface 2", "new_bonds_angstrom": {"O109–Al170": 1.77, "O115–Al126": 2.2}, "broken_bonds_angstrom": {"Zr7–O109": 3.67, "O86–Al161": 2.72}, "atoms_with_a_hole": [{"atom": "Al142", "which": "2.2 Å from the defect's centre", "place": "3.2 Å into the amorphous Al₂O₃ from interface 2", "bonds_angstrom": {"O98": 1.753, "O239": 1.768, "O233": 1.773, "O65": 1.774}, "iao_charge": 1.35, "Al 2p shift, eV": {"HSE06": 0.89, "r²SCAN": 0.86, "PBEsol": 0.82}, "parts_of_PBEsol's_shift_eV": {"initial_state": 0.85, "final_state": -0.03}, "change_eV": {"HSE06": 0.91, "r²SCAN": 0.87, "PBEsol": 0.85}, "parts_of_PBEsol's_change_eV": {"initial_state": 0.75, "final_state": 0.1}, "size_check_eV": 0.06}, {"atom": "Zr30", "which": "2.4 Å from the defect's centre", "place": "1.1 Å into the amorphous ZrO₂ from interface 2", "bonds_angstrom": {"O187": 1.939, "O109": 1.961, "O62": 1.967, "O102": 2.013}, "iao_charge": 1.66, "Zr 3d shift, eV": {"HSE06": 0.5, "r²SCAN": 0.46, "PBEsol": 0.43}, "parts_of_PBEsol's_shift_eV": {"initial_state": 0.2, "final_state": 0.23}, "change_eV": {"HSE06": 0.62, "r²SCAN": 0.59, "PBEsol": 0.54}, "parts_of_PBEsol's_change_eV": {"initial_state": 0.54, "final_state": 0.0}, "size_check_eV": 0.09}, {"atom": "O109", "which": "1.5 Å from the defect's centre", "place": "0.3 Å into the amorphous ZrO₂ from interface 2", "bonds_angstrom": {"Al170": 1.771, "Zr30": 1.961, "Zr18": 2.62}, "bond_angles_degrees": [86, 133, 141], "iao_charge": -0.83, "O 1s shift, eV": {"HSE06": 0.99, "r²SCAN": 1.0, "PBEsol": 0.89}, "parts_of_PBEsol's_shift_eV": {"initial_state": 0.48, "final_state": 0.41}, "change_eV": {"HSE06": 1.32, "r²SCAN": 1.34, "PBEsol": 1.21}, "parts_of_PBEsol's_change_eV": {"initial_state": 0.87, "final_state": 0.34}, "size_check_eV": 0.01}], "near_atoms_angstrom": {"O109": [0.14, -0.62, 1.39], "Al170": [1.06, -1.33, 0.06], "Al142": [-0.24, 0.25, -2.13], "O233": [0.97, -0.97, -1.69], "O65": [-0.53, 1.83, -1.39], "Zr30": [-0.36, 1.12, 2.14], "O187": [-1.83, 1.65, 0.98], "O204": [-0.04, -2.73, 0.01], "O62": [1.2, 2.16, 1.54], "O239": [-1.8, -0.58, -2.25], "O202": [2.71, -1.05, 0.55], "Al141": [-2.02, 2.41, -0.7], "O225": [3.03, 1.44, -0.36], "Al143": [-3.21, -0.72, -1.05], "Al167": [1.96, 2.91, 0.06], "O230": [-3.39, -0.7, 0.74], "O98": [0.71, 1.11, -3.33]}, "PBEsol's initial-state changes of the near atoms' lines, with no hole, eV": {"O109 1s": 0.87, "Al170 2p": 0.74, "Al142 2p": 0.75, "O233 1s": 1.23, "O65 1s": 1.03, "Zr30 3d": 0.54, "O187 1s": 0.76, "O204 1s": 0.18, "O62 1s": 0.25, "O239 1s": 0.58, "O202 1s": 0.28, "Al141 2p": 0.6, "O225 1s": 0.18, "Al143 2p": 0.29, "Al167 2p": 0.09, "O230 1s": 0.29, "O98 1s": 0.56}}, {"charge": "0", "net_spin_moment_mu_B": 0, "Fermi levels at which our DFT code's HSE06 has it lowest of the charges that stayed at the defect, in eV over the valence edge of amorphous ZrO₂ where that layer comes nearest, in a gap of 5.06 eV": [3.96, 5.06], "place": "1.1 Å into the amorphous Al₂O₃ from interface 2", "new_bonds_angstrom": {"O109–Al170": 1.96}, "broken_bonds_angstrom": {"Zr7–O109": 3.09}, "atoms_with_a_hole": [{"atom": "Al142", "which": "1.7 Å from the defect's centre", "place": "2.7 Å into the amorphous Al₂O₃ from interface 2", "bonds_angstrom": {"O98": 1.842, "O65": 1.851, "O233": 1.865, "O239": 1.869}, "iao_charge": 1.01, "Al 2p shift, eV": {"HSE06": -0.95, "r²SCAN": -0.98, "PBEsol": -0.86}, "parts_of_PBEsol's_shift_eV": {"initial_state": -0.15, "final_state": -0.71}, "change_eV": {"HSE06": -0.93, "r²SCAN": -0.96, "PBEsol": -0.83}, "parts_of_PBEsol's_change_eV": {"initial_state": -0.25, "final_state": -0.58}, "size_check_eV": 0.02}, {"atom": "Zr30", "which": "2.0 Å from the defect's centre", "place": "0.7 Å into the amorphous ZrO₂ from interface 2", "bonds_angstrom": {"O62": 1.962, "O187": 1.983, "O109": 1.989, "O102": 2.115}, "iao_charge": 1.5, "Zr 3d shift, eV": {"HSE06": -0.93, "r²SCAN": -0.87, "PBEsol": -0.73}, "parts_of_PBEsol's_shift_eV": {"initial_state": -0.57, "final_state": -0.16}, "change_eV": {"HSE06": -0.81, "r²SCAN": -0.73, "PBEsol": -0.63}, "parts_of_PBEsol's_change_eV": {"initial_state": -0.24, "final_state": -0.39}, "size_check_eV": 0.05}, {"atom": "O109", "which": "2.3 Å from the defect's centre", "place": "0.9 Å into the amorphous ZrO₂ from interface 2", "bonds_angstrom": {"Al170": 1.963, "Zr30": 1.989, "Zr18": 2.128}, "bond_angles_degrees": [94, 96, 139], "iao_charge": -0.81, "O 1s shift, eV": {"HSE06": -0.22, "r²SCAN": -0.2, "PBEsol": -0.18}, "parts_of_PBEsol's_shift_eV": {"initial_state": -0.29, "final_state": 0.11}, "change_eV": {"HSE06": 0.11, "r²SCAN": 0.14, "PBEsol": 0.14}, "parts_of_PBEsol's_change_eV": {"initial_state": 0.09, "final_state": 0.05}, "size_check_eV": 0.04}], "near_atoms_angstrom": {"Al170": [0.91, -1.18, 0.08], "Al142": [-0.17, 0.26, -1.68], "Zr30": [-0.31, 0.78, 1.8], "O109": [0.37, -1.08, 1.96], "O233": [0.99, -1.2, -1.78], "O65": [-0.6, 2.03, -1.37], "O187": [-1.88, 1.67, 0.98], "O204": [-0.08, -2.71, 0.08], "O62": [1.17, 2.05, 1.56], "O239": [-1.75, -0.58, -2.2], "O202": [2.65, -1.03, 0.55], "Al141": [-2.1, 2.46, -0.66], "O98": [0.65, 1.04, -3.13], "O225": [3.03, 1.43, -0.38], "Al167": [1.89, 2.84, 0.06], "Al143": [-3.18, -0.75, -1.05], "O230": [-3.37, -0.7, 0.73]}, "PBEsol's initial-state changes of the near atoms' lines, with no hole, eV": {"Al170 2p": -0.28, "Al142 2p": -0.25, "Zr30 3d": -0.24, "O109 1s": 0.09, "O233 1s": -0.39, "O65 1s": 0.02, "O187 1s": 0.0, "O204 1s": -0.47, "O62 1s": 0.03, "O239 1s": -0.14, "O202 1s": -0.25, "Al141 2p": -0.03, "O98 1s": -0.16, "O225 1s": -0.2, "Al167 2p": -0.09, "Al143 2p": -0.1, "O230 1s": 0.02}}], "agreement_of_the_functionals_on_the_changes": {"margin": 0.1, "all methods": {"on_each_atom's_sign": {"agree": 6, "disagree": 0}, "on_each_pair's_order": {"agree": 15, "disagree": 0}}, "r²SCAN against HSE06": {"on_each_atom's_sign": {"agree": 6, "disagree": 0}, "on_each_pair's_order": {"agree": 15, "disagree": 0}, "mean_difference": 0.005, "mean_absolute_difference_as_percent_of_the_mean_size": 4.9, "mean_absolute_difference_in_changes_between_atoms_as_percent_of_their_mean_size": 4.9}, "PBEsol against HSE06": {"on_each_atom's_sign": {"agree": 6, "disagree": 0}, "on_each_pair's_order": {"agree": 15, "disagree": 0}, "mean_difference": 0.01, "mean_absolute_difference_as_percent_of_the_mean_size": 11.9, "mean_absolute_difference_in_changes_between_atoms_as_percent_of_their_mean_size": 12.3}}, "median minutes for one hole on 32 CPUs, with each functional starting from the last one's orbitals": {"PBEsol": 2.5, "r²SCAN": 3.4, "HSE06": 25.0}, "run_times": ["single points of the ground state in VASP, in PBEsol, then r²SCAN, then HSE06, 3 runs (249 to 250 atoms): 2,434 to 2,485 s each on 32 vCPUs (AMD EPYC).", "single points with a core hole in VASP, in PBEsol, then r²SCAN, then HSE06, 21 runs (249 to 250 atoms): 1,366 to 2,804 s each on 32 vCPUs (AMD EPYC, Intel Xeon)."]}